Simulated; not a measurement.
{"formula": "Li4TaNb3O12", "space_group": "R3", "property": "core-level binding energy in X-ray photoemission", "of": {"line": "O 1s"}, "method": {"name": "HSE06 without the valence electrons' spin–orbit coupling, with a core electron taken out of one atom in a supercell of 80 atoms, and the valence electrons relaxed (ΔSCF)", "program": "dft", "known_error": "In our tests without moments, this calculation in HSE06 missed 25 measured lines of B to Ti by 0.45 eV on average, mostly on the low side."}, "notes": ["The hole leaves the supercell charged. The DFT code adds 0.45 eV for its periodic images, with the electrons' permittivity of 4.7 to 4.9 that it gives in r²SCAN.", "Counted from the valence band's top, an energy tells as much of that top as of the atom's charge, and a spectrum that is counted from the Fermi level would lie higher.", "The sites of O are numbered as the structure lists them, and a value without a site is the mean over its atoms.", "The energies are the calculation's own, with no measured line to set their scale. In the supercell, the DFT code's search for a lower state of the electrons was off. Satellites, vibrations and surfaces are left out.", "The remaining notes are on the crystal's structure and ground state.", "In a wide-gap oxide of Ti, V, Nb, Ta, Mo or W, the gap in r²SCAN is typically 0 to 15% below the measured edge of absorption, by our tests."], "structure": {"cell": {"a": 5.137, "c": 27.725}, "sites": [["Li", "3a", 0, 0, 0], ["Li", "3a", 0, 0, 0.248], ["Li", "3a", 0, 0, 0.4984], ["Li", "3a", 0, 0, 0.7486], ["Ta", "3a", 0, 0, 0.3573], ["Nb", "3a", 0, 0, 0.1076], ["Nb", "3a", 0, 0, 0.6077], ["Nb", "3a", 0, 0, 0.8577], ["O", "9b", 0.0099, 0.3783, 0.4732], ["O", "9b", 0.0105, 0.6318, 0.723], ["O", "9b", 0.0101, 0.6316, 0.2232], ["O", "9b", 0.0108, 0.3799, 0.9732]], "relaxed_in": "r²SCAN", "starting_structure": "an ordered model of a disordered alloy, made by putting other elements into a structure from the Materials Project or the Crystallography Open Database and relaxing it with the learned potential PET-OMat"}, "values": {"binding_energy_from_the_valence_band_top_eV": 526.15, "binding_energy_from_the_valence_band_top_by_site_eV": {"O1": 526.09, "O2": 526.12, "O3": 526.14, "O4": 526.24}, "counted_from": "the valence band's top"}, "ground_state": {"method": "r²SCAN", "program": "dft", "energy_above_hull_meV_per_atom": 1, "magnetic_order": "none"}, "notes_on_the_results": {"notes": ["The same calculation in plain r²SCAN gives a mean of 527.53 eV. Part of that difference is the core's own, and alike in all of the element's crystals."]}, "run_times": {"this_property": ["HSE06 single point (20 atoms, 36 k-points): 23 s on 16 vCPUs (AMD EPYC).", "r²SCAN DFPT permittivity and Born charges with their ground state (20 atoms, 49 k-points, further k-points of its own for the field's response): 15 s on 16 vCPUs (AMD EPYC).", "pydefect, image-charge correction: 1 s on 4 vCPUs (Intel Xeon).", "HSE06 ΔSCF core-level binding energy from a ground state and a spin-polarised core-hole run, 4 runs (80 atoms, 9 k-points): 18 to 26 min each on 32 vCPUs (AMD EPYC), summing to 88 min.", "r²SCAN single point (20 atoms, 36 k-points): 10 s on 4 vCPUs (AMD EPYC).", "r²SCAN ΔSCF core-level binding energy from a ground state and a spin-polarised core-hole run, 4 runs (80 atoms, 9 k-points): 86 s to 3.0 min each on 16 vCPUs, summing to 8.1 min.", "Together these used 49 vCPU-hours."]}}